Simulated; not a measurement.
{"formula": "La3Cu3Sb4", "space_group": "I-43d", "property": "electric field gradients and quadrupole couplings", "method": {"name": "r²SCAN", "program": "dft", "known_error": "In our tests on 74 crystals, 83 quadrupole couplings of various elements lay typically 10% from the measured ones, and within 25% four times in five, though small ones can be far off."}, "notes": ["The gradients are for atoms at rest. Vzz is the tensor's principal value of largest size. A coupling is the size of eQVzz/h, for the isotope's tabulated quadrupole moment Q (Stone, IAEA, INDC(NDS)-0833, 2021).", "Spin–orbit coupling is left out, which can move the gradients at and beside Sb. In our tests it moved some heavy elements' by next to nothing, and Bi's in Bi₂Se₃ by over half."], "caution": "The crystal's structure or ground state is in some doubt; see the notes after the results.", "structure": {"cell": {"a": 9.888}, "sites": [["La", "12a", 0.375, 0, 0.25], ["Cu", "12b", 0.875, 0, 0.25], ["Sb", "16c", 0.0779, 0.0779, 0.0779]], "relaxed_in": "r²SCAN", "starting_structure": "a calculated one from the Materials Project"}, "values": {"sites": {"La": {"Vzz_1e21_V_per_m2": 4.65, "asymmetry": 0.0, "isotope": "139La", "quadrupole_coupling_size_MHz": 23.1, "highest_NQR_line_MHz": 4.96}, "Cu": {"Vzz_1e21_V_per_m2": -0.81, "asymmetry": 0.0, "Vzz_axis": "along ⟨100⟩", "isotope": "63Cu", "quadrupole_coupling_size_MHz": 4.33, "highest_NQR_line_MHz": 2.17}, "Sb": {"Vzz_1e21_V_per_m2": -18.9, "asymmetry": 0.0, "isotope": "121Sb", "quadrupole_coupling_size_MHz": 248, "highest_NQR_line_MHz": 74.3}}}, "ground_state": {"method": "r²SCAN", "program": "dft", "energy_above_hull_meV_per_atom": 0, "magnetic_order": "none"}, "notes_on_the_results": {"notes": ["Among the atoms of Cu, Vzz lies along 3 different directions.", "By Löwdin's projections, Cu's d orbitals hold 9.72 electrons, and dxy + dx²−y² − (dxz + dyz)/2 − dz² is 0.00, with z along the axis of Vzz. These counts move charge from anions to cations, so they compare only between sites with like neighbours, and to about 0.03 electron. A positive imbalance makes Vzz more positive, but uneven p orbitals, which aren't counted, often outweigh it.", "The remaining notes are on the crystal's structure and ground state.", "The ground state's band edges weren't searched for again with spin–orbit coupling, so its gap with that may be too wide.", "In r²SCAN, a gap as narrow as this crystal's is often half the real one, or less."]}, "run_times": {"this_property": ["r²SCAN single point with electric field gradients (20 atoms, 5×5×5 k-mesh): 33 s on 4 vCPUs (AMD EPYC).", "r²SCAN single point (20 atoms, 5×5×5 k-mesh): 53 s on 4 vCPUs (AMD EPYC).", "Together these used 5.7 vCPU-minutes."]}}